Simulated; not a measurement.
{"formula": "LaMgSn2", "space_group": "I-42m", "property": "relaxed structure and formation energy", "method": {"name": "r²SCAN", "program": "dft", "known_error": "On alloys and other crystals with few anions or none in our tests, it missed measured formation enthalpies by 0.05 eV per atom and volumes by 1.5% on average. Its competing phases and elements may have used one too. Put on one zero, their energies agreed within 0.13 meV per atom in nine of ten, but about one magnetic run in fifty ended in another state."}, "notes": ["A learned potential took the relaxation's first steps, and DFT finished it. No distortion of lower symmetry was looked for, except any that an order of spins or orbitals brings, so the crystal may be unstable against one.", "The values with spin–orbit coupling rest on a further run, with no atom moved. All the others leave it out.", "The hull is built from a list of measured and predicted phases of these elements, in the same method. Most of those were relaxed by a learned potential and then loosely by DFT, which in a few left the potential's cell as it was.", "The states at the Fermi level are averaged over about 0.1 eV.", "A label such as La1 counts that element's sites, in the structure's order.", "The formation energy is relative to double hcp La, hcp Mg and grey Sn.", "r²SCAN puts grey tin, the reference for Sn, about 0.1 eV per atom too far below white tin, the metal (against the real difference in Mehl et al., arXiv:2010.07168). So a metal's formation energy can be about 0.1 eV too high for each Sn atom, as our fit to measured intermetallics also finds, with a wide scatter. That changes its energy above the hull only where elemental Sn is a competing phase."], "values": {"formation_energy_eV_per_atom": -0.626, "energy_above_hull_meV_per_atom": 11, "cohesive_energy_eV_per_atom": 3.67, "band_gap_eV": 0.0, "states_at_fermi_level_per_eV_per_atom": 0.16, "unenhanced_sommerfeld_coefficient_mJ_per_K2_per_mol_of_atoms": 0.39, "density_g_per_cm3": 6.05, "volume_Å3_per_atom": 27.47, "magnetic_order": "none", "formation_energy_with_spin_orbit_eV_per_atom": -0.628, "band_gap_with_spin_orbit_eV": 0.0, "states_at_fermi_level_with_spin_orbit_per_eV_per_atom": 0.16, "dimensions_of_bonding": 3, "is_polar": false, "nearest_neighbours_Å": {"Sn–Sn": 2.94, "Mg–Sn": 3.06, "La–Sn": 3.27}, "neighbours": {"La1": "8 Sn (4 at 3.28 and 4 at 3.46 Å) and 4 Mg at 3.65 Å", "La2": "8 Sn (2 at 3.27, 4 at 3.37 and 2 at 3.66 Å), 2 Mg at 3.59 Å and 1 La at 3.99 Å", "Mg": "6 Sn at 3.06 to 3.53 Å and 3 La (1 at 3.59 and 2 at 3.65 Å) [2 more Sn at 4.19 Å]", "Sn1": "3 Sn (1 at 2.94 and 2 at 3.22 Å), 2 Mg at 3.08 Å and 4 La (2 at 3.37 and 2 at 3.46 Å)", "Sn2": "4 Mg (2 at 3.06, 1 at 3.19 and 1 at 3.53 Å), 2 Sn at 3.22 Å and 4 La (1 at 3.27, 2 at 3.28 and 1 at 3.66 Å)"}, "shortest_distances_of_other_pairs_Å": {"Mg–Mg": 3.74}, "lowest_mixture_of_other_formulas": [{"formula": "La4Mg5Sn6", "space_group": "Cmc2_1", "share_of_atoms": 0.551, "formation_energy_eV_per_atom": -0.69, "structure_is_from": "Alexandria"}, {"formula": "La2Mg3Sn6", "space_group": "Cmcm", "share_of_atoms": 0.243, "formation_energy_eV_per_atom": -0.512, "structure_is_by_analogy": true}, {"formula": "La2Sn5", "space_group": "Cmmm", "share_of_atoms": 0.206, "formation_energy_eV_per_atom": -0.641, "structure_is_from": "the Materials Project"}], "energy_above_that_mixture_meV_per_atom": 11}, "structure": {"cell": {"a": 8.374, "c": 12.535}, "sites": [["La", "4d", 0, 0.5, 0.25], ["La", "4e", 0, 0, 0.159], ["Mg", "8i", 0.1648, 0.1648, 0.3996], ["Sn", "8f", 0.3247, 0, 0], ["Sn", "8i", 0.1914, 0.1914, 0.6529]], "relaxed_in": "r²SCAN", "before_relaxation": {"source": "a calculated one from the Open Quantum Materials Database", "space_group": "I-42m", "cell": {"a": 8.365, "c": 12.506}, "sites": [["La", "4d", 0, 0.5, 0.25], ["La", "4e", 0, 0, 0.1597], ["Mg", "8i", 0.165, 0.165, 0.3966], ["Sn", "8f", 0.3227, 0, 0], ["Sn", "8i", 0.1928, 0.1928, 0.6541]]}}, "notes_on_the_results": {"notes": ["Learned potentials relaxed some other structures of this formula and put them higher, and DFT didn't calculate them. The nearest is in space group I4_1/amd, and is estimated to lie about 85 meV per atom higher.", "The relaxed crystal is itself among the listed phases, one from OQMD.", "No moments survive from a start with parallel spins.", "It has no gap, as the valence and conduction bands overlap, by at least 0.46 eV.", "With spin–orbit coupling it has no gap, as the valence and conduction bands overlap by at least 0.53 eV. Without it there is none, as they overlap by at least 0.46 eV. The two overlaps come from different k-points, so a change in them needn't all be the coupling's."]}, "run_times": {"relaxation_and_ground_state": ["The learned potential PET-MAD, first guess at the structure, which DFT may not use (16 atoms): 14 s on 4 vCPUs (Intel Xeon).", "r²SCAN single point, 4 runs (16 atoms): from 17 s (75 k-points, light settings) to 48 s (200 k-points) on 4 vCPUs (AMD EPYC), summing to 2.1 min.", "r²SCAN relaxation (16 atoms, 5×5×5 k-mesh, 5 steps): 18 s on 16 vCPUs (AMD EPYC).", "r²SCAN single point with band energies, 3 runs (16 atoms, 5×5×5 k-mesh): from 18 s (bands at 25 k-points) to 46 s (bands at 165 k-points) on 16 vCPUs (AMD EPYC), summing to 83 s.", "r²SCAN single point with band energies (16 atoms, 5×5×5 k-mesh, bands at 10 k-points): 24 s on 4 vCPUs (AMD EPYC).", "r²SCAN single point with density of states (16 atoms, 75 k-points, 600-point k-mesh for the density of states): 19 s on 16 vCPUs (AMD EPYC).", "r²SCAN+SOC single point with density of states (16 atoms, 75 k-points, 600-point k-mesh for the density of states): 73 s on 16 vCPUs (AMD EPYC).", "r²SCAN+SOC single point with band energies (16 atoms, 75 k-points, bands at 12 k-points): 43 s on 16 vCPUs (AMD EPYC).", "Together these used 74 vCPU-minutes."]}}